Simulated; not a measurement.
{"formula": "Hf3Ir7Si4", "space_group": "C2/m", "property": "relaxed structure and formation energy", "method": {"name": "r²SCAN", "program": "our DFT code", "known_error": "On alloys and other crystals with few anions or none in our tests, it missed measured formation enthalpies by 0.05 eV per atom and volumes by 1.5% on average. Its competing phases and elements may have used any of our builds. Put on one zero, their energies agreed within 0.13 meV per atom in nine of ten, but about one magnetic run in fifty ended in another state."}, "notes": ["A learned potential took the relaxation's first steps, and DFT finished it. No distortion of lower symmetry was looked for, except any that an order of spins or orbitals brings, so the crystal may be unstable against one.", "The values with spin–orbit coupling rest on a further run, with no atom moved. All the others leave it out. In our tests on six compounds, our DFT code and VASP differed by 0.01 eV per atom on average in the coupling's effect on the formation energy.", "The hull is built from a list of measured and predicted phases of these elements, in the same method. Most of those were relaxed by a learned potential and then loosely by DFT, which in a few left the potential's cell as it was.", "In our tests the cohesive energies of 22 transition metals missed by 0.4 eV per atom on average, and a compound carries its elements' errors in proportion.", "The states at the Fermi level are averaged over about 0.1 eV.", "A label such as Hf1 counts that element's sites, in the structure's order.", "The formation energy is relative to hcp Hf, fcc Ir and diamond Si.", "Our list of phases has no other structure of this formula, so none was compared."], "structure": {"cell": {"a": 14.631, "b": 3.904, "c": 8.933, "beta": 123.55}, "sites": [["Hf", "2a", 0, 0, 0], ["Hf", "4i", 0.3281, 0, 0.3338], ["Ir", "2c", 0, 0, 0.5], ["Ir", "4i", 0.1645, 0, 0.4287], ["Ir", "4i", 0.3048, 0, 0.957], ["Ir", "4i", 0.4932, 0, 0.7222], ["Si", "4i", 0.1132, 0, 0.8346], ["Si", "4i", 0.3324, 0, 0.7273]], "relaxed_in": "r²SCAN", "before_relaxation": {"source": "a guess, made by putting other elements into another crystal's structure, and relaxing or resizing it with learned potentials", "space_group": "C2/m", "cell": {"a": 14.592, "b": 3.901, "c": 8.963, "beta": 123.67}, "sites": [["Hf", "2a", 0, 0, 0], ["Hf", "4i", 0.3267, 0, 0.3291], ["Ir", "2c", 0, 0, 0.5], ["Ir", "4i", 0.1652, 0, 0.4272], ["Ir", "4i", 0.3072, 0, 0.9594], ["Ir", "4i", 0.4916, 0, 0.7174], ["Si", "4i", 0.1131, 0, 0.8334], ["Si", "4i", 0.3331, 0, 0.7289]]}}, "values": {"formation_energy_eV_per_atom": -1.008, "energy_above_hull_meV_per_atom": 0, "cohesive_energy_eV_per_atom": 7.27, "band_gap_eV": 0.0, "states_at_fermi_level_per_eV_per_atom": 0.37, "unenhanced_sommerfeld_coefficient_mJ_per_K2_per_mol_of_atoms": 0.86, "density_g_per_cm3": 15.57, "volume_Å3_per_atom": 15.19, "magnetic_order": "none", "formation_energy_with_spin_orbit_eV_per_atom": -0.997, "band_gap_with_spin_orbit_eV": 0.0, "states_at_fermi_level_with_spin_orbit_per_eV_per_atom": 0.34, "dimensions_of_bonding": 3, "is_polar": false, "nearest_neighbours_Å": {"Ir–Si": 2.3, "Hf–Si": 2.76, "Hf–Ir": 2.84}, "neighbours": {"Hf1": "6 Si (2 at 2.76 and 4 at 3.03 Å) and 10 Ir (4 at 3.12, 2 at 3.21 and 4 at 3.30 Å)", "Hf2": "10 Ir at 2.84 to 3.19 Å and 4 Si (2 at 2.86 and 2 at 2.87 Å)", "Ir1": "2 Si at 2.49 Å (180° apart), 6 Ir (2 at 2.81 and 4 at 2.82 Å) and 4 Hf at 2.87 Å [cuboctahedron]", "Ir2 and Ir4": "3 Si at 2.38 to 2.44 Å, 5 Ir at 2.74 to 2.86 Å and 4 Hf at 2.84 to 3.21 Å", "Ir3": "4 Si (1 at 2.30, 1 at 2.38 and 2 at 2.50 Å), 3 Ir (1 at 2.75 and 2 at 2.89 Å) and 5 Hf (2 at 2.96, 1 at 3.19 and 2 at 3.30 Å)", "Si1": "6 Ir at 2.38 to 2.50 Å and 3 Hf (1 at 2.76 and 2 at 2.87 Å)", "Si2": "5 Ir at 2.30 to 2.43 Å and 4 Hf (2 at 2.86 and 2 at 3.03 Å)"}, "shortest_distances_of_other_pairs_Å": {"Si–Si": 3.82, "Hf–Hf": 3.9}, "lowest_mixture_of_other_formulas": [{"formula": "Hf4Ir7Si6", "space_group": "Im-3m", "share_of_atoms": 0.607, "formation_energy_eV_per_atom": -1.044, "structure_is_from": "Alexandria"}, {"formula": "HfIr4Si2", "space_group": "Pnma", "share_of_atoms": 0.25, "formation_energy_eV_per_atom": -0.859, "structure_is_by_analogy": true}, {"formula": "HfIr3", "space_group": "Pm-3m", "share_of_atoms": 0.143, "formation_energy_eV_per_atom": -0.848, "structure_is_from": "the Materials Project"}], "energy_above_that_mixture_meV_per_atom": -38}, "notes_on_the_results": {"notes": ["The relaxed crystal is itself among the listed phases, one built by analogy with a form of Ho₃Ir₇Si₄.", "No lower state came from starting with parallel spins."]}, "run_times": {"relaxation_and_ground_state": ["The learned potential PET-MAD, first guess at the structure, which DFT may not use (14 atoms): 16 s on 4 vCPUs (AMD EPYC).", "Our DFT code, r²SCAN single point, 2 runs (14 atoms): 17 s (160 k-points, light settings) and 20 s (48 k-points, spin-polarised) on 4 vCPUs (AMD EPYC).", "Our DFT code, r²SCAN single point, 3 runs (14 atoms): from 15 s to 17 s (both of those: 160 k-points, spin-polarised, light settings) on 16 vCPUs (AMD EPYC), summing to 48 s.", "Our DFT code, r²SCAN relaxation (14 atoms, 200 k-points, 6 steps): 22 s on 16 vCPUs (AMD EPYC).", "Our DFT code, r²SCAN single point with band energies (14 atoms, 240 k-points, bands at 315 k-points): 25 s on 16 vCPUs (AMD EPYC).", "Our DFT code, r²SCAN single point with density of states (14 atoms, 108 k-points, 864-point k-mesh for the density of states): 16 s on 16 vCPUs (AMD EPYC).", "Our DFT code, r²SCAN+SOC single point with density of states (14 atoms, 108 k-points, 864-point k-mesh for the density of states): 78 s on 16 vCPUs (AMD EPYC).", "Together these used 54 vCPU-minutes."]}}